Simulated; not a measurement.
{"formula": "Ba5Re3O15F", "space_group": "P6_3cm", "property": "refractive index and optical absorption", "method": {"name": "r²SCAN by independent particles, moved to HSE06's gap, without excitons, local fields, phonons or spin–orbit coupling", "program": "dft", "known_error": "In our tests on 54 crystals with direct gaps over 1.2 eV, it missed the refractive index measured below the gap by 3% on average, while Abbe numbers were about a quarter too high, and absorption near the edge was often only half the measured."}, "notes": ["If p, d or f levels of Re form a band edge, spin–orbit coupling mixes them, which can brighten a weak or forbidden transition, though not one that parity forbids, and can shrink the spread between polarisations.", "The onsets share the error of HSE06's gap. In our tests on 35 oxides of early transition metals to which it gave over 4 eV, HSE06's gap was always wider than the measured one, mostly an edge of absorption, by 1.0 eV on average.", "The remaining notes are on the crystal's structure and ground state.", "The gap in r²SCAN is typically 20 to 30% too narrow, by our tests."], "caution": "Some of these results are doubtful; see the notes after them.", "structure": {"cell": {"a": 10.823, "c": 7.925}, "sites": [["Ba", "4b", "1/3", "2/3", 0], ["Ba", "6c", 0.255, 0, 0.2382], ["Re", "6c", 0.389, 0, 0.7946], ["O", "6c", 0.2899, 0, 0.6212], ["O", "12d", 0.132, 0.5558, 0.2544], ["O", "12d", 0.1324, 0.3867, 0.9355], ["F", "2a", 0, 0, 0.261]], "relaxed_in": "r²SCAN", "starting_structure": "a calculated one from the Open Quantum Materials Database"}, "values": {"refractive_index_at_long_wavelengths": 1.98, "electronic_permittivity": 3.91, "refractive_index_at_589_nm": 2.03, "refractive_index_at_589_nm_by_polarisation": {"across c": 2.06, "along c": 1.97}, "birefringence_at_long_wavelengths": 0.08, "birefringence_at_589_nm": 0.095, "abbe_number": 24, "onset_of_direct_absorption_at_1_per_μm_eV": 4.15, "onset_above_band_gap_eV": 0.09, "onset_of_direct_absorption_at_10_per_μm_eV": 4.79, "direct_absorption_at_589_nm_per_μm": 0, "efficiency_of_an_ideal_solar_cell_0.5_μm_thick_by_direct_absorption_percent": 0.0}, "ground_state": {"method": "r²SCAN", "program": "dft", "energy_above_hull_meV_per_atom": 0, "magnetic_order": "none"}, "notes_on_the_results": {"notes": ["Every transition is moved up by 1.07 eV, which makes the least direct gap 4.13 eV, as in HSE06. The band gap in HSE06 is 4.07 eV, and without phonons nothing is absorbed between the two.", "The transition across r²SCAN's least direct gap, at K, is forbidden or nearly so: its Kane energy 2|p|²/m is under 0.01 eV. The first transition at that point whose mean Kane energy is 1 eV or more lies 0.70 eV higher.", "Some polarisation reaches 1 per μm at 4.15 eV, but from 4.34 to 4.73 eV none does, and only at 4.80 eV do they all. By axis, it is first reached at 4.15 eV across c and 4.80 eV along c. In between, the strongest absorption falls back to 0.00 per μm, at 4.64 eV.", "Up to 11 eV, the mean ε₂, smoothed by 0.1 eV, has 5 peaks, of which the lowest in energy and the most prominent are 6.0 at 5.1 eV, 5.4 at 6.1 eV, 3.2 at 7.4 eV and 5.1 at 10.0 eV.", "A weaker band lies below the main absorption, and the onset at 1 per μm may be either's."]}, "run_times": {"this_property": ["HSE06 single point with band energies (48 atoms, 12 k-points, bands at 4 k-points): 74 s on 32 vCPUs (AMD EPYC).", "r²SCAN single point with independent-particle optics (48 atoms, 36 k-points, 434 bands, k·p interpolation between the k-points): 97 s on 16 vCPUs (AMD EPYC).", "r²SCAN single point with independent-particle optics (48 atoms, 36 k-points, 1 k-point for the optics, 160 empty bands): 49 s on 16 vCPUs (AMD EPYC).", "Together these used 78 vCPU-minutes."]}}